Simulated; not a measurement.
{"formula": "NiSi", "space_group": "P2_13", "property": "lattice thermal conductivity", "of": {"temperature_K": 300}, "method": {"name": "the phonons' Boltzmann equation with three-phonon, four-phonon and isotope scattering but none by electrons, and wave-like tunnelling between branches, on forces from r²SCAN", "program": "The DFT code, phono3py 4.13 and FourPhonon 1.3, with our own scripts for the force constants", "known_error": "In our test on six metals, against the lattice's part in published calculations that have the electrons' scattering, three came within 15% and three were about 2 to 4 times too high, and four carbides and nitrides that we checked for their high values were 4 to 9 times too high."}, "notes": ["The conductivity is a mean over directions, for the perfect lattice as it is at 0 K, whether or not that survives to this temperature.", "The force constants were fitted to the forces in 108 randomly displaced supercells, without the long-range forces of Born charges, which need a gap.", "In r²SCAN the crystal has no gap, or one of under 0.1 eV. Heat that electrons carry, which is most of a good metal's, is left out, and so is their scattering of phonons. In our test, InAs, InSb and black phosphorus, whose calculated gaps are under 0.1 eV, came within 13% of their measured conductivities. Cu, TiC and θ-TaN came within 15% of the lattice's part in published calculations that have that scattering, but W was 4 times as high. Al was about 2 to 3.5 times as high as published even without it. TiN, HfN, TaC and NbC, which were checked for their high values, were 4 to 9 times as high as published lattice parts.", "The strongest bonds set the cubic forces' share, which says little of a loosely held atom.", "The carriers' medians are weighted by the heat that each mode carries, and that of the free path needn't be the product of the other two. These medians follow whichever modes still carry the heat, so more scattering can raise them.", "Branches are counted from the lowest at each wavevector.", "The phonons' mesh has 1,331 wavevectors, and a listed mode's share of the heat is that of all its equivalent wavevectors together. The modes nearest Γ also stand for the longer waves that the mesh misses, so their shares, and those of the lowest frequencies, depend on the mesh.", "Tunnelling between branches is in the conductivity, and is left out of the shares of the heat and of the medians. Tunnelling isn't calculated again for any figure in grains, with one isotope or without four-phonon scattering.", "The grains' walls are taken to scatter every phonon.", "The heat capacity and the diffusivity too are the vibrations' alone.", "The supercells' electrons are smeared by 0.2 eV, which weakens any anomaly that comes from the Fermi surface.", "Wavevectors q are in the reciprocal axes of the conventional cell.", "The remaining notes are on the crystal's structure and ground state.", "The measured crystal that matches it was made under high pressure, and may be only metastable at normal pressure.", "A real form can lie above another if it is made at high pressure or temperature. DFT can also misrank two forms, as r²SCAN puts rutile above anatase, and hcp Co above bcc."], "values": {"conductivity_W_per_m_K": 3.5, "isotopically_pure_conductivity_W_per_m_K": 3.5, "conductivity_in_100_nm_grains_W_per_m_K": 2.9, "lattice_thermal_diffusivity_mm2_per_s": 1.0, "isochoric_heat_capacity_MJ_per_m3_K": 3.31, "heat_carriers": {"median_free_path_nm": 9.6, "median_speed_km_per_s": 2.9, "median_lifetime_ps": 3.2, "percent_of_heat_capacity_that_carries_half_the_heat": 1.7}, "frequency_below_which_heat_is_carried_cm-1": {"50%": 87, "90%": 160}, "percent_of_heat_by_frequency_cm-1": {"0 to 40": 8, "40 to 60": 14, "60 to 80": 23, "80 to 100": 16, "100 to 120": 18, "120 to 140": 7, "140 to 160": 3, "160 to 180": 2, "180 to 200": 3, "over 200": 5}, "percent_of_heat_by_branch": {"1": 24, "2": 29, "3": 31, "4": 3, "5": 1, "6": 1, "7 to 24": 11}, "modes_that_carry_the_most_heat": [{"branch": 3, "at": "q = (1/11, 1/11, 0)", "equivalent_wavevectors": 12, "frequency_cm-1": 61, "speed_km_per_s": 6.0, "lifetime_ps": 10, "percent_of_heat": 7.5}, {"branch": 3, "at": "q = (1/11, 0, 0)", "equivalent_wavevectors": 6, "frequency_cm-1": 41, "speed_km_per_s": 5.9, "lifetime_ps": 14, "percent_of_heat": 5.8}, {"branch": 3, "at": "q = (1/11, 1/11, 1/11)", "equivalent_wavevectors": 8, "frequency_cm-1": 75, "speed_km_per_s": 5.9, "lifetime_ps": 7.8, "percent_of_heat": 3.3}, {"branch": 3, "at": "q = (2/11, 1/11, 1/11)", "equivalent_wavevectors": 24, "frequency_cm-1": 100, "speed_km_per_s": 5.2, "lifetime_ps": 3.8, "percent_of_heat": 3.0}, {"branch": 2, "at": "q = (1/11, 0, 0)", "equivalent_wavevectors": 6, "frequency_cm-1": 21, "speed_km_per_s": 3.2, "lifetime_ps": 20, "percent_of_heat": 2.4}, {"branch": 3, "at": "q = (2/11, 0, 1/11)", "equivalent_wavevectors": 12, "frequency_cm-1": 92, "speed_km_per_s": 5.4, "lifetime_ps": 4.1, "percent_of_heat": 1.9}, {"branch": 1, "at": "q = (1/11, 0, 0)", "equivalent_wavevectors": 6, "frequency_cm-1": 21, "speed_km_per_s": 3.1, "lifetime_ps": 16, "percent_of_heat": 1.9}, {"branch": 2, "at": "q = (1/11, 1/11, 0)", "equivalent_wavevectors": 12, "frequency_cm-1": 30, "speed_km_per_s": 3.0, "lifetime_ps": 9.5, "percent_of_heat": 1.8}], "heat_capacity_weighted_anharmonic_linewidth_percent_of_frequency": 3.0, "cubic_forces_at_classical_thermal_displacements_percent_of_harmonic": 20, "four_phonon_percent_of_heat_carrying_phonons_scattering": 6, "tunnelling_percent_of_conductivity": 7}, "structure": {"cell": {"a": 4.464}, "sites": [["Ni", "4a", 0.1013, 0.1013, 0.1013], ["Si", "4a", 0.4031, 0.4031, 0.4031]], "relaxed_in": "r²SCAN", "starting_structure": "a measured one from the Crystallography Open Database"}, "ground_state": {"method": "r²SCAN", "program": "dft", "energy_above_hull_meV_per_atom": 108, "magnetic_order": "none"}, "notes_on_the_results": {"notes": ["The conductivity would be 6% higher without four-phonon scattering, and unchanged in the relaxation-time approximation.", "Our own correction for the longest sound waves, which phono3py's mesh samples poorly, gives 9% of the conductivity.", "A separate calculation of its harmonic spectrum, by frozen waves, found no imaginary mode at its own wavevectors.", "The remaining notes are on the crystal's structure and ground state.", "The crystal lies 108 meV per atom above another structure of this formula, a measured one (COD 2300558) in space group Pnma."]}, "run_times": {"this_property": ["Drawing of randomly displaced supercells: 1 s on 4 vCPUs (AMD EPYC).", "r²SCAN single point, 112 runs: from 8 s (24 atoms, 4×4×4 k-mesh) to 41 s (40 atoms, 128 k-points) on 16 vCPUs, summing to 32 min.", "phono3py and FourPhonon, phonon Boltzmann transport with three-phonon scattering and randomly sampled four-phonon processes, after a fit of force constants to given forces (8 atoms, 1,331 three-phonon q-points): 76 s on 16 vCPUs (AMD EPYC).", "Together these used 9.0 vCPU-hours."]}}